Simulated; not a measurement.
{"formula": "Gd3NbO7", "space_group": "C222_1", "property": "shifts of the vibrations at Γ with pressure", "method": {"name": "harmonic modes at Γ, from force constants by displacements in r²SCAN, in cells with 2% less and more volume, with the shape and atoms relaxed, in the same magnetic order", "program": "The DFT code, with our own scripts for the modes and their slopes", "known_error": "We haven't tested a magnet's slopes against measurement, but in 14 insulators without moments, half of 62 measured slopes, all under 10 cm⁻¹ per GPa, were met within 0.4."}, "notes": ["A Grüneisen parameter is −d ln ν/d ln V, and a slope is that times the frequency over the bulk modulus, both at zero pressure and 0 K.", "In our tests, two codes' Grüneisen parameters differed by up to 0.15 for lines above 170 cm⁻¹, and mostly by up to 0.4 for those from 90 to 150, and none under 90 was compared. For a line near 90 cm⁻¹ that pressure softens fast, they were −5.9 and −4.4.", "Polar modes are taken at their transverse frequencies.", "The remaining notes are on the crystal's structure and ground state.", "In a wide-gap oxide of Ti, V, Nb, Ta, Mo or W, the gap in r²SCAN is typically 0 to 15% below the measured edge of absorption, by our tests.", "r²SCAN can choose the wrong magnetic order, or give one to a crystal that really has none."], "caution": "The crystal's structure or ground state is in some doubt; see the notes after the results.", "values": {"highest_mode_slope_cm-1_per_GPa": 3.8, "highest_mode_gruneisen_parameter": 0.62, "least_gruneisen_parameter_of_modes_from_50_cm-1": -2.8, "modes": [{"frequency_cm-1": 71, "symmetry": "B1", "allowed_in": "Raman and infrared", "gruneisen_parameter": -0.6, "slope_cm-1_per_GPa": -0.3, "kinetic_energy_and_motion": "Gd 72%, O 19%"}, {"frequency_cm-1": 78, "symmetry": "A", "allowed_in": "Raman", "gruneisen_parameter": -2.8, "slope_cm-1_per_GPa": -1.6, "kinetic_energy_and_motion": "Gd 91%"}, {"frequency_cm-1": 83, "symmetry": "B3", "allowed_in": "Raman and infrared", "gruneisen_parameter": -0.6, "slope_cm-1_per_GPa": -0.4, "kinetic_energy_and_motion": "Gd 92%"}, {"frequency_cm-1": 85, "symmetry": "B1", "allowed_in": "Raman and infrared", "gruneisen_parameter": 0.6, "slope_cm-1_per_GPa": 0.3, "kinetic_energy_and_motion": "Nb 60%, Gd 24%, O 16%"}, {"frequency_cm-1": 86, "symmetry": "B2", "allowed_in": "Raman and infrared", "gruneisen_parameter": -0.4, "slope_cm-1_per_GPa": -0.2, "kinetic_energy_and_motion": "Gd 74%, Nb 15%"}, {"frequency_cm-1": 95, "symmetry": "A", "allowed_in": "Raman", "gruneisen_parameter": -2.8, "slope_cm-1_per_GPa": -2.0, "kinetic_energy_and_motion": "Gd 90%"}, {"frequency_cm-1": 96, "symmetry": "B1", "allowed_in": "Raman and infrared", "gruneisen_parameter": 1.9, "slope_cm-1_per_GPa": 1.3, "kinetic_energy_and_motion": "Gd 89%"}, {"frequency_cm-1": 117, "symmetry": "B2", "allowed_in": "Raman and infrared", "gruneisen_parameter": 0.1, "slope_cm-1_per_GPa": 0.0, "kinetic_energy_and_motion": "O 55%, Gd 42%"}, {"frequency_cm-1": 119, "symmetry": "B3", "allowed_in": "Raman and infrared", "gruneisen_parameter": -2.1, "slope_cm-1_per_GPa": -1.8, "kinetic_energy_and_motion": "Gd 88%"}, {"frequency_cm-1": 122, "symmetry": "B1", "allowed_in": "Raman and infrared", "gruneisen_parameter": 1.8, "slope_cm-1_per_GPa": 1.6, "kinetic_energy_and_motion": "Gd 90%"}, {"frequency_cm-1": 127, "symmetry": "B1", "allowed_in": "Raman and infrared", "gruneisen_parameter": 1.0, "slope_cm-1_per_GPa": 0.9, "kinetic_energy_and_motion": "Gd 69%, O 24%"}, {"frequency_cm-1": 129, "symmetry": "A", "allowed_in": "Raman", "gruneisen_parameter": 1.9, "slope_cm-1_per_GPa": 1.8, "kinetic_energy_and_motion": "Gd 98%"}, {"frequency_cm-1": 138, "symmetry": "B1", "allowed_in": "Raman and infrared", "gruneisen_parameter": 1.4, "slope_cm-1_per_GPa": 1.5, "kinetic_energy_and_motion": "Gd 60%, O 38%"}, {"frequency_cm-1": 161, "symmetry": "B2", "allowed_in": "Raman and infrared", "gruneisen_parameter": 1.9, "slope_cm-1_per_GPa": 2.2, "kinetic_energy_and_motion": "Gd 89%"}, {"frequency_cm-1": 169, "symmetry": "B3", "allowed_in": "Raman and infrared", "gruneisen_parameter": 1.5, "slope_cm-1_per_GPa": 1.9, "kinetic_energy_and_motion": "Gd 76%"}, {"frequency_cm-1": 171, "symmetry": "A", "allowed_in": "Raman", "gruneisen_parameter": -0.04, "slope_cm-1_per_GPa": -0.1, "kinetic_energy_and_motion": "O 42%, Nb 36%, Gd 22%"}, {"frequency_cm-1": 174, "symmetry": "B2", "allowed_in": "Raman and infrared", "gruneisen_parameter": 1.37, "slope_cm-1_per_GPa": 1.8, "kinetic_energy_and_motion": "Gd 77%, O 23%"}, {"frequency_cm-1": 177, "symmetry": "B3", "allowed_in": "Raman and infrared", "gruneisen_parameter": 0.18, "slope_cm-1_per_GPa": 0.2, "kinetic_energy_and_motion": "Gd 50%, O 33%, Nb 17%"}, {"frequency_cm-1": 178, "symmetry": "A", "allowed_in": "Raman", "gruneisen_parameter": 1.16, "slope_cm-1_per_GPa": 1.5, "kinetic_energy_and_motion": "Gd 83%"}, {"frequency_cm-1": 189, "symmetry": "B1", "allowed_in": "Raman and infrared", "gruneisen_parameter": 0.86, "slope_cm-1_per_GPa": 1.2, "kinetic_energy_and_motion": "Nb 69%, O 29%"}, {"frequency_cm-1": 202, "symmetry": "B2", "allowed_in": "Raman and infrared", "gruneisen_parameter": 2.34, "slope_cm-1_per_GPa": 3.5, "kinetic_energy_and_motion": "O 42%, Gd 39%, Nb 19%"}, {"frequency_cm-1": 216, "symmetry": "B2", "allowed_in": "Raman and infrared", "gruneisen_parameter": 0.89, "slope_cm-1_per_GPa": 1.4, "kinetic_energy_and_motion": "Gd 73%, O 20%"}, {"frequency_cm-1": 225, "symmetry": "B1", "allowed_in": "Raman and infrared", "gruneisen_parameter": 2.75, "slope_cm-1_per_GPa": 4.5, "kinetic_energy_and_motion": "O 83%"}, {"frequency_cm-1": 239, "symmetry": "B1", "allowed_in": "Raman and infrared", "gruneisen_parameter": 1.76, "slope_cm-1_per_GPa": 3.1, "kinetic_energy_and_motion": "O 96%"}, {"frequency_cm-1": 249, "symmetry": "B2", "allowed_in": "Raman and infrared", "gruneisen_parameter": 0.39, "slope_cm-1_per_GPa": 0.7, "kinetic_energy_and_motion": "O 47%, Nb 40%"}, {"frequency_cm-1": 250, "symmetry": "B3", "allowed_in": "Raman and infrared", "gruneisen_parameter": 2.12, "slope_cm-1_per_GPa": 3.9, "kinetic_energy_and_motion": "O 91%"}, {"frequency_cm-1": 265, "symmetry": "A", "allowed_in": "Raman", "gruneisen_parameter": 2.13, "slope_cm-1_per_GPa": 4.1, "kinetic_energy_and_motion": "O 92%"}, {"frequency_cm-1": 271, "symmetry": "B1", "allowed_in": "Raman and infrared", "gruneisen_parameter": 1.1, "slope_cm-1_per_GPa": 2.2, "kinetic_energy_and_motion": "O 97%"}, {"frequency_cm-1": 280, "symmetry": "B2", "allowed_in": "Raman and infrared", "gruneisen_parameter": 0.89, "slope_cm-1_per_GPa": 1.8, "kinetic_energy_and_motion": "O 84%"}, {"frequency_cm-1": 284, "symmetry": "B2", "allowed_in": "Raman and infrared", "gruneisen_parameter": 1.24, "slope_cm-1_per_GPa": 2.6, "kinetic_energy_and_motion": "O 67%, Nb 28%"}, {"frequency_cm-1": 288, "symmetry": "B1", "allowed_in": "Raman and infrared", "gruneisen_parameter": 1.1, "slope_cm-1_per_GPa": 2.3, "kinetic_energy_and_motion": "O 93%"}, {"frequency_cm-1": 293, "symmetry": "A", "allowed_in": "Raman", "gruneisen_parameter": 1.31, "slope_cm-1_per_GPa": 2.8, "kinetic_energy_and_motion": "O 96%"}, {"frequency_cm-1": 295, "symmetry": "B3", "allowed_in": "Raman and infrared", "gruneisen_parameter": 1.53, "slope_cm-1_per_GPa": 3.3, "kinetic_energy_and_motion": "O 98%"}, {"frequency_cm-1": 311, "symmetry": "A", "allowed_in": "Raman", "gruneisen_parameter": 1.92, "slope_cm-1_per_GPa": 4.4, "kinetic_energy_and_motion": "O 86%"}, {"frequency_cm-1": 313, "symmetry": "B3", "allowed_in": "Raman and infrared", "gruneisen_parameter": 1.59, "slope_cm-1_per_GPa": 3.7, "kinetic_energy_and_motion": "O 89%"}, {"frequency_cm-1": 326, "symmetry": "A", "allowed_in": "Raman", "gruneisen_parameter": 0.54, "slope_cm-1_per_GPa": 1.3, "kinetic_energy_and_motion": "O 67%, Nb 30%"}, {"frequency_cm-1": 339, "symmetry": "B3", "allowed_in": "Raman and infrared", "gruneisen_parameter": 1.97, "slope_cm-1_per_GPa": 4.9, "kinetic_energy_and_motion": "O 70%, Nb 24%"}, {"frequency_cm-1": 345, "symmetry": "B1", "allowed_in": "Raman and infrared", "gruneisen_parameter": 0.19, "slope_cm-1_per_GPa": 0.5, "kinetic_energy_and_motion": "O 91%"}, {"frequency_cm-1": 351, "symmetry": "B3", "allowed_in": "Raman and infrared", "gruneisen_parameter": 1.37, "slope_cm-1_per_GPa": 3.5, "kinetic_energy_and_motion": "O 99%"}, {"frequency_cm-1": 363, "symmetry": "B2", "allowed_in": "Raman and infrared", "gruneisen_parameter": 1.3, "slope_cm-1_per_GPa": 3.5, "kinetic_energy_and_motion": "O 99%"}, {"frequency_cm-1": 377, "symmetry": "B3", "allowed_in": "Raman and infrared", "gruneisen_parameter": 1.27, "slope_cm-1_per_GPa": 3.5, "kinetic_energy_and_motion": "O 99%"}, {"frequency_cm-1": 382, "symmetry": "B1", "allowed_in": "Raman and infrared", "gruneisen_parameter": 2.5, "slope_cm-1_per_GPa": 7.0, "kinetic_energy_and_motion": "O 97%"}, {"frequency_cm-1": 384, "symmetry": "B2", "allowed_in": "Raman and infrared", "gruneisen_parameter": 0.34, "slope_cm-1_per_GPa": 0.9, "kinetic_energy_and_motion": "O 95%"}, {"frequency_cm-1": 398, "symmetry": "B2", "allowed_in": "Raman and infrared", "gruneisen_parameter": 1.11, "slope_cm-1_per_GPa": 3.3, "kinetic_energy_and_motion": "Nb 50%, O 47%; stretches Nb–O"}, {"frequency_cm-1": 408, "symmetry": "A", "allowed_in": "Raman", "gruneisen_parameter": 0.33, "slope_cm-1_per_GPa": 1.0, "kinetic_energy_and_motion": "O 97%"}, {"frequency_cm-1": 420, "symmetry": "B3", "allowed_in": "Raman and infrared", "gruneisen_parameter": 1.43, "slope_cm-1_per_GPa": 4.4, "kinetic_energy_and_motion": "O 87%"}, {"frequency_cm-1": 426, "symmetry": "A", "allowed_in": "Raman", "gruneisen_parameter": 0.81, "slope_cm-1_per_GPa": 2.5, "kinetic_energy_and_motion": "O 100%"}, {"frequency_cm-1": 429, "symmetry": "B1", "allowed_in": "Raman and infrared", "gruneisen_parameter": 2.05, "slope_cm-1_per_GPa": 6.4, "kinetic_energy_and_motion": "O 97%; stretches Nb–O"}, {"frequency_cm-1": 451, "symmetry": "B2", "allowed_in": "Raman and infrared", "gruneisen_parameter": 1.41, "slope_cm-1_per_GPa": 4.7, "kinetic_energy_and_motion": "O 95%"}, {"frequency_cm-1": 463, "symmetry": "B1", "allowed_in": "Raman and infrared", "gruneisen_parameter": 1.23, "slope_cm-1_per_GPa": 4.2, "kinetic_energy_and_motion": "O 99%"}, {"frequency_cm-1": 466, "symmetry": "B3", "allowed_in": "Raman and infrared", "gruneisen_parameter": 1.57, "slope_cm-1_per_GPa": 5.4, "kinetic_energy_and_motion": "O 98%"}, {"frequency_cm-1": 488, "symmetry": "B1", "allowed_in": "Raman and infrared", "gruneisen_parameter": 1.29, "slope_cm-1_per_GPa": 4.6, "kinetic_energy_and_motion": "O 95%"}, {"frequency_cm-1": 497, "symmetry": "B3", "allowed_in": "Raman and infrared", "gruneisen_parameter": 0.37, "slope_cm-1_per_GPa": 1.4, "kinetic_energy_and_motion": "O 97%"}, {"frequency_cm-1": 516, "symmetry": "A", "allowed_in": "Raman", "gruneisen_parameter": 1.53, "slope_cm-1_per_GPa": 5.8, "kinetic_energy_and_motion": "O 96%; stretches Nb–O"}, {"frequency_cm-1": 531, "symmetry": "A", "allowed_in": "Raman", "gruneisen_parameter": 0.9, "slope_cm-1_per_GPa": 3.5, "kinetic_energy_and_motion": "O 99%"}, {"frequency_cm-1": 548, "symmetry": "B2", "allowed_in": "Raman and infrared", "gruneisen_parameter": 1.25, "slope_cm-1_per_GPa": 5.0, "kinetic_energy_and_motion": "O 92%"}, {"frequency_cm-1": 579, "symmetry": "B3", "allowed_in": "Raman and infrared", "gruneisen_parameter": 1.4, "slope_cm-1_per_GPa": 6.0, "kinetic_energy_and_motion": "O 99%"}, {"frequency_cm-1": 613, "symmetry": "B1", "allowed_in": "Raman and infrared", "gruneisen_parameter": 1.21, "slope_cm-1_per_GPa": 5.4, "kinetic_energy_and_motion": "O 99%; stretches Nb–O"}, {"frequency_cm-1": 624, "symmetry": "B2", "allowed_in": "Raman and infrared", "gruneisen_parameter": 0.41, "slope_cm-1_per_GPa": 1.9, "kinetic_energy_and_motion": "O 94%; stretches Nb–O"}, {"frequency_cm-1": 630, "symmetry": "B3", "allowed_in": "Raman and infrared", "gruneisen_parameter": 0.87, "slope_cm-1_per_GPa": 4.0, "kinetic_energy_and_motion": "O 98%; stretches Nb–O"}, {"frequency_cm-1": 679, "symmetry": "B1", "allowed_in": "Raman and infrared", "gruneisen_parameter": 0.61, "slope_cm-1_per_GPa": 3.0, "kinetic_energy_and_motion": "O 98%; stretches Nb–O"}, {"frequency_cm-1": 758, "symmetry": "A", "allowed_in": "Raman", "gruneisen_parameter": 0.59, "slope_cm-1_per_GPa": 3.3, "kinetic_energy_and_motion": "O 99%; stretches Nb–O"}, {"frequency_cm-1": 840, "symmetry": "B3", "allowed_in": "Raman and infrared", "gruneisen_parameter": 0.62, "slope_cm-1_per_GPa": 3.8, "kinetic_energy_and_motion": "O 100%; stretches Nb–O"}], "bulk_modulus_GPa": 136, "percent_change_of_axes_for_1_percent_of_volume": {"a": 0.56, "b": 0.27, "c": 0.17}}, "structure": {"cell": {"a": 7.6, "b": 10.618, "c": 7.522}, "sites": [["Gd", "4a", 0.0347, 0, 0], ["Gd", "8c", 0.2325, 0.2685, 0.7593], ["Nb", "4a", 0.5023, 0, 0], ["O", "4b", 0, 0.1288, 0.25], ["O", "4b", 0, 0.5654, 0.25], ["O", "4b", 0, 0.8612, 0.25], ["O", "8c", 0.1763, 0.373, 0.0439], ["O", "8c", 0.2041, 0.3778, 0.4772]], "relaxed_in": "r²SCAN", "starting_structure": "a calculated one from the Materials Project"}, "ground_state": {"method": "r²SCAN", "program": "dft", "energy_above_hull_meV_per_atom": 0, "magnetic_order": "antiferromagnetic", "kind_of_order_is_decided_in_this_method": false}, "notes_on_the_results": {"notes": ["A separate calculation of its harmonic spectrum, by frozen waves, found no imaginary mode at its own wavevectors.", "The remaining notes are on the crystal's structure and ground state.", "The magnetic order is undecided, since the lowest states are too close to rank with confidence.", "The gap depends on the order: in r²SCAN and on the same k-points, another state, with a net moment of 7.0 μB per formula unit, has a gap that is 0.16 eV narrower."]}, "run_times": {"this_property": ["r²SCAN relaxation in a fixed cell, 6 runs (22 atoms, 128 k-points, spin-polarised): from 1.7 min (4 steps) to 2.6 min (5 steps) on 16 vCPUs (AMD EPYC), summing to 13 min.", "r²SCAN finite-difference Γ-point phonons with their ground state, 3 runs (22 atoms, 36 k-points, spin-polarised): 25 to 27 min each on 16 vCPUs (AMD EPYC), summing to 79 min.", "Together these used 25 vCPU-hours."]}}